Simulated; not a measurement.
{"material": "amorphous La₀.₉Si₀.₁O₁.₅₅ on Si₃Ge", "family": "amorphous insulators on silicon, germanium and other cubic channels", "design": {"channel": "Si3Ge", "host": "La", "guest": "Si", "share": 0.1, "nitrogen": 0}, "what": "one periodic stack of amorphous La₀.₉Si₀.₁O₁.₅₅ and Si₃Ge(001), with two interfaces", "formula": "La36Ge24O78Si68", "method": "A stack is periodic, with two abrupt interfaces on Si₃Ge(001), and has no native oxide, interlayer, hydrogen or fixed charge. The insulator has just enough extra anions to take the electrons of the faces' cut bonds. The channel is an unstrained, ordered cell of eight atoms, and not a random alloy. The insulator was melted and quenched between the faces by the learned potential PET-MAD, with every mass set to 25 u, under restraints that keep the channel whole, its back bonds free of anions, the anions apart and the film unpolarised. Then r²SCAN relaxed it for up to about eight steps at one k-point, with the channel's inner planes held, and lined up the two sides by the potentials at their atoms. The insulator's edges are medians over 6 cells of the glass alone, which PET-MAD quenched and r²SCAN relaxed. They are from PBE0 with 1/ε∞ of exact exchange, in one snapshot of PET-MAD's zero-point and 300 K vibrations. The channel's edges are HSE06's at r²SCAN's lattice, with the valence edge raised as spin–orbit coupling raises r²SCAN's. The code is our DFT code, but for the channel's lattice and spin–orbit shift and the glass's ε∞, which are VASP's.", "check_against_measurements": {"summary": "This method failed its check, against internal photoemission from one group on 12 channels and photoemission from seven groups on silicon. Between channels, a change in the insulator's conduction edge over the channel's valence edge was 0.68 eV off (root mean square), where 0.5 was allowed and predicting no change gives 0.70. A change of insulator was 0.69 eV off for electrons, against 0.64, and 0.87 for holes, against 0.92. Without silica, both were about twice as far off as predicting no change. Against internal photoemission, the conduction edges of insulators other than silica lay 0.5 eV too low on silicon, on average, and 0.5 eV too high on germanium. Barriers for holes were 0.7 eV too high on average, and Al₂O₃'s and HfO₂'s on silicon 0.9 to 2.3 eV too high. Nine of the alloy channels weren't compared, SiGe among them. The channel's gap, which the barrier for electrons subtracts, is unchecked, as are the density, the permittivity and the bonds.", "properties": {}}, "caveats": ["The potential feels no long-range field, and it sets where the ions near the interface end up, and so the interface's dipole. Melting eight pairs again in r²SCAN moved their mean barriers by up to 0.7 eV, and the standard errors leave that out.", "A stack has a gap if r²SCAN gives it over 0.3 eV at its one k-point. The others are averaged in, and the mean is unsound if they are the majority.", "By our own rule, a cell is partly crystallised if its cations' strongest Bragg peak is over half a perfect crystal's. Glassy ones have 0.15 to 0.4 of it, and some lie between.", "The hybrid's gaps of these glasses can miss those of real films by about 2 eV either way. Silica's is 9.9 eV against a measured 8.9 (Afanas'ev and Stesmans, 2000)."], "against_photoemission": "This very pair wasn't compared. In the check's AlLaO₃ on Si, the insulator's conduction edge over the channel's valence edge is within 0.1 eV of one group's measured value, and the barrier for holes is 0.36 eV above what follows from that group's gap of the insulator. In the check's LaLuO₃ on Si, the insulator's conduction edge over the channel's valence edge is 0.12 eV below one group's measured value, and the barrier for holes is 0.21 eV above what follows from that group's gap of the insulator. In the check's LaScO₃ on Si, the insulator's conduction edge over the channel's valence edge is 0.18 eV below one group's measured value, and the barrier for holes is within 0.1 eV of what follows from that group's gap of the insulator. This design may miss by another amount.", "this_stack": {"electron_barrier_ev": 3.132, "hole_barrier_ev": 1.389, "r2scan_gap_at_one_k_point_ev": 0.578}, "mean_of_all_stacks": {"electron_barrier_ev": 2.328, "hole_barrier_ev": 2.198, "percent_with_a_gap": 80.0}, "partly_crystallised": false, "strongest_bragg_peak_of_the_cations": 0.253, "mean_atom_of_the_channel_faces": {"bonds_to_insulator_anions": 1.938, "bonds_to_insulator_cations": 0.0, "bonds_along_the_face": 0.0, "share_with_under_four_bonds": 0.062}, "largest_force_left_ev_angstrom": 0.436, "quench_ps": 14.7, "structure_from_learned_potential": {"lattice_angstrom": [[10.99, 0.0, 0.0], [0.0, 10.99, 0.0], [0.0, 0.0, 31.813]], "sites_fractional": [["Si", 0.0249, 0.0305, 0.4341], ["Si", 0.2344, 0.2299, 0.4303], ["Si", 0.963, 0.4845, 0.4365], ["Si", 0.2836, 0.7718, 0.4346], ["Si", 0.4903, 0.9856, 0.4408], ["Si", 0.7727, 0.2634, 0.431], ["Si", 0.5201, 0.5269, 0.4304], ["Si", 0.7279, 0.7264, 0.4304], ["Ge", 0.118, 0.3787, 0.3932], ["Si", 0.3815, 0.1184, 0.3915], ["Ge", 0.1277, 0.8745, 0.3925], ["Si", 0.3816, 0.634, 0.3882], ["Ge", 0.6216, 0.3704, 0.391], ["Si", 0.8835, 0.1283, 0.3887], ["Ge", 0.6167, 0.8749, 0.391], ["Si", 0.8716, 0.6228, 0.3881], ["Si", 0.0023, 0.2537, 0.3453], ["Ge", 0.2519, 0.0006, 0.346], ["Si", 0.0001, 0.7498, 0.3471], ["Ge", 0.2499, 0.5019, 0.3477], ["Si", 0.4975, 0.2469, 0.3468], ["Ge", 0.7512, 0.9997, 0.3474], ["Si", 0.5015, 0.7524, 0.3439], ["Ge", 0.7477, 0.4972, 0.3449], ["Si", 0.1236, 0.1264, 0.3023], ["Si", 0.3764, 0.3736, 0.3023], ["Si", 0.1236, 0.6264, 0.3023], ["Si", 0.3764, 0.8736, 0.3023], ["Si", 0.6236, 0.1264, 0.3023], ["Si", 0.8764, 0.3736, 0.3023], ["Si", 0.6236, 0.6264, 0.3023], ["Si", 0.8764, 0.8736, 0.3023], ["Si", 0.9986, 0.0014, 0.26], ["Si", 0.2514, 0.2486, 0.26], ["Si", 0.9986, 0.5014, 0.26], ["Si", 0.2514, 0.7486, 0.26], ["Si", 0.4986, 0.0014, 0.26], ["Si", 0.7514, 0.2486, 0.26], ["Si", 0.4986, 0.5014, 0.26], ["Si", 0.7514, 0.7486, 0.26], ["Ge", 0.1236, 0.3736, 0.2169], ["Si", 0.3764, 0.1264, 0.2169], ["Ge", 0.1236, 0.8736, 0.2169], ["Si", 0.3764, 0.6264, 0.2169], ["Ge", 0.6236, 0.3736, 0.2169], ["Si", 0.8764, 0.1264, 0.2169], ["Ge", 0.6236, 0.8736, 0.2169], ["Si", 0.8764, 0.6264, 0.2169], ["Si", 0.9986, 0.2486, 0.1727], ["Ge", 0.2514, 0.0014, 0.1727], ["Si", 0.9986, 0.7486, 0.1727], ["Ge", 0.2514, 0.5014, 0.1727], ["Si", 0.4986, 0.2486, 0.1727], ["Ge", 0.7514, 0.0014, 0.1727], ["Si", 0.4986, 0.7486, 0.1727], ["Ge", 0.7514, 0.5014, 0.1727], ["Si", 0.1236, 0.1264, 0.1296], ["Si", 0.3764, 0.3736, 0.1296], ["Si", 0.1236, 0.6264, 0.1296], ["Si", 0.3764, 0.8736, 0.1296], ["Si", 0.6236, 0.1264, 0.1296], ["Si", 0.8764, 0.3736, 0.1296], ["Si", 0.6236, 0.6264, 0.1296], ["Si", 0.8764, 0.8736, 0.1296], ["Si", 0.0033, 0.9959, 0.0877], ["Si", 0.2547, 0.2452, 0.0875], ["Si", 0.9993, 0.5012, 0.0855], ["Si", 0.2539, 0.7472, 0.0858], ["Si", 0.5035, 0.9974, 0.0858], ["Si", 0.7549, 0.2459, 0.0862], ["Si", 0.5022, 0.5004, 0.0875], ["Si", 0.7571, 0.7455, 0.0862], ["Ge", 0.1226, 0.365, 0.0446], ["Si", 0.3849, 0.1277, 0.043], ["Ge", 0.1209, 0.866, 0.0419], ["Si", 0.3886, 0.6299, 0.0431], ["Ge", 0.6282, 0.3738, 0.0439], ["Si", 0.8855, 0.1213, 0.0445], ["Ge", 0.6344, 0.8716, 0.0422], ["Si", 0.8857, 0.6312, 0.0394], ["Si", 0.0225, 0.2199, 0.9997], ["Ge", 0.2386, 0.0133, 0.0017], ["Si", 0.9848, 0.7711, 0.9915], ["Ge", 0.2718, 0.4799, 0.0052], ["Si", 0.4881, 0.2726, 0.9996], ["Ge", 0.7781, 0.9875, 0.9974], ["Si", 0.5357, 0.7283, 0.9981], ["Ge", 0.7418, 0.5138, 0.998], ["O", 0.9726, 0.9794, 0.4776], ["La", 0.4508, 0.7497, 0.7307], ["O", 0.1299, 0.8735, 0.5438], ["O", 0.8666, 0.3721, 0.445], ["O", 0.051, 0.7216, 0.9496], ["O", 0.6204, 0.3511, 0.8714], ["O", 0.5091, 0.2661, 0.5013], ["La", 0.0376, 0.4548, 0.9196], ["O", 0.6263, 0.6228, 0.9787], ["La", 0.0184, 0.7666, 0.4962], ["O", 0.2655, 0.6955, 0.6716], ["O", 0.9591, 0.2736, 0.9584], ["La", 0.9716, 0.4466, 0.8087], ["O", 0.2242, 0.6496, 0.5883], ["O", 0.4156, 0.5778, 0.8982], ["O", 0.5027, 0.8761, 0.7835], ["O", 0.9327, 0.1694, 0.6646], ["La", 0.9613, 0.0532, 0.804], ["O", 0.2791, 0.2844, 0.7168], ["La", 0.138, 0.192, 0.6622], ["Si", 0.3986, 0.3642, 0.4986], ["O", 0.7823, 0.5071, 0.7778], ["O", 0.422, 0.7429, 0.6113], ["La", 0.2406, 0.4895, 0.7094], ["O", 0.7411, 0.0474, 0.8013], ["La", 0.1234, 0.08, 0.5421], ["Si", 0.6513, 0.2463, 0.516], ["O", 0.7215, 0.0549, 0.9516], ["Si", 0.8072, 0.6173, 0.7437], ["O", 0.784, 0.7544, 0.7619], ["O", 0.3685, 0.5054, 0.6362], ["La", 0.4916, 0.153, 0.7071], ["O", 0.2723, 0.9191, 0.7248], ["O", 0.3584, 0.1199, 0.6517], ["O", 0.2189, 0.5256, 0.9556], ["O", 0.9562, 0.513, 0.5803], ["O", 0.5485, 0.8685, 0.6795], ["O", 0.1035, 0.4271, 0.6548], ["O", 0.8838, 0.8725, 0.9781], ["O", 0.6451, 0.137, 0.5497], ["La", 0.1569, 0.4449, 0.5832], ["La", 0.3152, 0.9187, 0.6512], ["La", 0.7691, 0.262, 0.9165], ["O", 0.381, 0.3684, 0.9849], ["O", 0.3436, 0.0042, 0.5658], ["O", 0.1765, 0.0892, 0.8233], ["La", 0.3577, 0.8159, 0.5399], ["O", 0.7808, 0.4632, 0.9467], ["La", 0.5028, 0.0153, 0.9326], ["O", 0.952, 0.6006, 0.7305], ["O", 0.4208, 0.1309, 0.7802], ["O", 0.1843, 0.318, 0.892], ["O", 0.9902, 1.0, 0.8777], ["O", 0.2322, 0.7164, 0.4777], ["La", 0.8239, 0.2518, 0.7211], ["La", 0.5867, 0.4521, 0.6651], ["O", 0.2748, 0.7162, 0.7731], ["O", 0.4511, 0.5321, 0.7284], ["La", 0.741, 0.9452, 0.5257], ["La", 0.0827, 0.8028, 0.7364], ["O", 0.4469, 0.4819, 0.4723], ["La", 0.2467, 0.2626, 0.7895], ["O", 0.5725, 0.9681, 0.8697], ["O", 0.9904, 0.2581, 0.7753], ["O", 0.9541, 0.9693, 0.7342], ["O", 0.2495, 0.796, 0.8686], ["O", 0.3507, 0.3911, 0.5446], ["O", 0.6995, 0.1025, 0.6932], ["La", 0.2817, 0.5924, 0.8299], ["O", 0.1908, 0.2337, 0.5905], ["La", 0.4186, 0.1966, 0.5871], ["O", 0.5655, 0.6337, 0.8248], ["La", 0.7939, 0.5597, 0.5425], ["O", 0.7072, 0.5808, 0.6088], ["O", 0.7942, 0.7816, 0.4708], ["O", 0.9853, 0.5501, 0.4807], ["Si", 0.3213, 0.6422, 0.6268], ["O", 0.3929, 0.1425, 0.8859], ["O", 0.1342, 0.1289, 0.4495], ["La", 0.7712, 0.1723, 0.6177], ["O", 0.716, 0.5993, 0.7039], ["O", 0.3895, 0.3902, 0.825], ["O", 0.7933, 0.7127, 0.872], ["O", 0.9078, 0.3544, 0.8724], ["O", 0.1716, 0.4662, 0.7811], ["La", 0.563, 0.4554, 0.7854], ["O", 0.9349, 0.0719, 0.5659], ["La", 0.8996, 0.5487, 0.6518], ["La", 0.9667, 0.887, 0.6065], ["O", 0.7118, 0.3665, 0.5341], ["O", 0.6294, 0.6191, 0.4464], ["O", 0.2823, 0.9639, 0.9505], ["O", 0.1306, 0.9879, 0.6352], ["O", 0.545, 0.2331, 0.955], ["La", 0.1638, 0.107, 0.8975], ["O", 0.788, 0.3743, 0.6632], ["O", 0.4838, 0.7987, 0.9575], ["O", 0.563, 0.2607, 0.6347], ["O", 0.724, 0.195, 0.4736], ["O", 0.582, 0.8279, 0.5461], ["La", 0.5662, 0.1391, 0.8285], ["O", 0.3811, 0.8772, 0.4515], ["O", 0.0572, 0.8502, 0.8042], ["O", 0.8725, 0.7752, 0.5503], ["O", 0.2894, 0.2944, 0.4725], ["O", 0.6103, 0.3172, 0.7309], ["O", 0.1293, 0.1274, 0.9821], ["La", 0.2906, 0.7246, 0.9325], ["La", 0.3946, 0.3553, 0.9006], ["La", 0.7715, 0.9108, 0.7055], ["O", 0.0794, 0.5771, 0.861], ["La", 0.6384, 0.7833, 0.6163], ["O", 0.876, 0.775, 0.6594], ["La", 0.9991, 0.7891, 0.8727], ["La", 0.6378, 0.5802, 0.8916], ["O", 0.7519, 0.958, 0.6085], ["La", 0.6745, 0.8315, 0.8227], ["La", 0.3027, 0.9238, 0.8043]]}, "structure_after_r2scan": {"lattice_angstrom": [[10.99, 0.0, 0.0], [0.0, 10.99, 0.0], [0.0, 0.0, 31.813]], "sites_fractional": [["Si", 0.0211, 0.0286, 0.4357], ["Si", 0.2219, 0.2352, 0.4305], ["Si", 0.9652, 0.4831, 0.4355], ["Si", 0.2734, 0.774, 0.4337], ["Si", 0.4656, 0.9764, 0.4206], ["Si", 0.7706, 0.2675, 0.433], ["Si", 0.5165, 0.5288, 0.431], ["Si", 0.7283, 0.7231, 0.4326], ["Ge", 0.1124, 0.3793, 0.3914], ["Si", 0.3707, 0.1392, 0.3889], ["Ge", 0.1213, 0.8769, 0.393], ["Si", 0.377, 0.634, 0.3896], ["Ge", 0.6205, 0.3731, 0.3926], ["Si", 0.8814, 0.131, 0.3913], ["Ge", 0.6285, 0.872, 0.3895], ["Si", 0.8697, 0.6245, 0.3892], ["Si", 0.9984, 0.2508, 0.345], ["Ge", 0.2494, 0.9968, 0.346], ["Si", 0.9993, 0.7492, 0.347], ["Ge", 0.2491, 0.5014, 0.3471], ["Si", 0.5019, 0.2522, 0.3455], ["Ge", 0.7555, 0.0058, 0.3466], ["Si", 0.496, 0.748, 0.3437], ["Ge", 0.7482, 0.4968, 0.3455], ["Si", 0.1236, 0.1264, 0.3023], ["Si", 0.3764, 0.3736, 0.3023], ["Si", 0.1236, 0.6264, 0.3023], ["Si", 0.3764, 0.8736, 0.3023], ["Si", 0.6236, 0.1264, 0.3023], ["Si", 0.8764, 0.3736, 0.3023], ["Si", 0.6236, 0.6264, 0.3023], ["Si", 0.8764, 0.8736, 0.3023], ["Si", 0.9986, 0.0014, 0.26], ["Si", 0.2514, 0.2486, 0.26], ["Si", 0.9986, 0.5014, 0.26], ["Si", 0.2514, 0.7486, 0.26], ["Si", 0.4986, 0.0014, 0.26], ["Si", 0.7514, 0.2486, 0.26], ["Si", 0.4986, 0.5014, 0.26], ["Si", 0.7514, 0.7486, 0.26], ["Ge", 0.1236, 0.3736, 0.2169], ["Si", 0.3764, 0.1264, 0.2169], ["Ge", 0.1236, 0.8736, 0.2169], ["Si", 0.3764, 0.6264, 0.2169], ["Ge", 0.6236, 0.3736, 0.2169], ["Si", 0.8764, 0.1264, 0.2169], ["Ge", 0.6236, 0.8736, 0.2169], ["Si", 0.8764, 0.6264, 0.2169], ["Si", 0.9986, 0.2486, 0.1727], ["Ge", 0.2514, 0.0014, 0.1727], ["Si", 0.9986, 0.7486, 0.1727], ["Ge", 0.2514, 0.5014, 0.1727], ["Si", 0.4986, 0.2486, 0.1727], ["Ge", 0.7514, 0.0014, 0.1727], ["Si", 0.4986, 0.7486, 0.1727], ["Ge", 0.7514, 0.5014, 0.1727], ["Si", 0.1236, 0.1264, 0.1296], ["Si", 0.3764, 0.3736, 0.1296], ["Si", 0.1236, 0.6264, 0.1296], ["Si", 0.3764, 0.8736, 0.1296], ["Si", 0.6236, 0.1264, 0.1296], ["Si", 0.8764, 0.3736, 0.1296], ["Si", 0.6236, 0.6264, 0.1296], ["Si", 0.8764, 0.8736, 0.1296], ["Si", 0.0019, 0.9967, 0.0886], ["Si", 0.2511, 0.2474, 0.0878], ["Si", 0.9975, 0.5017, 0.086], ["Si", 0.2514, 0.749, 0.0865], ["Si", 0.4994, 1.0, 0.0861], ["Si", 0.7511, 0.2487, 0.087], ["Si", 0.5014, 0.5003, 0.0875], ["Si", 0.7534, 0.7477, 0.0865], ["Ge", 0.1171, 0.365, 0.0451], ["Si", 0.3793, 0.1303, 0.0431], ["Ge", 0.1177, 0.8672, 0.0429], ["Si", 0.3839, 0.6304, 0.0445], ["Ge", 0.6245, 0.3728, 0.0431], ["Si", 0.8803, 0.1221, 0.0473], ["Ge", 0.6272, 0.8732, 0.0434], ["Si", 0.8818, 0.6319, 0.0403], ["Si", 0.0115, 0.2206, 0.0015], ["Ge", 0.2302, 0.0164, 0.0027], ["Si", 0.9766, 0.7758, 0.9936], ["Ge", 0.2637, 0.4838, 0.0072], ["Si", 0.4782, 0.2765, 0.9995], ["Ge", 0.7703, 0.9919, 0.0009], ["Si", 0.5264, 0.7307, 0.9995], ["Ge", 0.7355, 0.5166, 0.9988], ["O", 0.9707, 0.9751, 0.4791], ["La", 0.4498, 0.7504, 0.7413], ["O", 0.1172, 0.8652, 0.5483], ["O", 0.8661, 0.3746, 0.4471], ["O", 0.0403, 0.7303, 0.951], ["O", 0.6027, 0.3736, 0.8739], ["O", 0.4953, 0.2629, 0.4981], ["La", 0.0255, 0.4513, 0.9213], ["O", 0.62, 0.6266, 0.9816], ["La", 0.01, 0.7604, 0.5017], ["O", 0.2066, 0.7066, 0.6649], ["O", 0.9397, 0.2753, 0.9622], ["La", 0.9492, 0.4549, 0.8092], ["O", 0.221, 0.6386, 0.5812], ["O", 0.395, 0.5771, 0.8991], ["O", 0.4773, 0.898, 0.7942], ["O", 0.9151, 0.1842, 0.6654], ["La", 0.9365, 0.0591, 0.8062], ["O", 0.2501, 0.3038, 0.7135], ["La", 0.1191, 0.2153, 0.6593], ["Si", 0.3891, 0.3671, 0.4979], ["O", 0.7551, 0.511, 0.7787], ["O", 0.3792, 0.7766, 0.6134], ["La", 0.2227, 0.5105, 0.7097], ["O", 0.7183, 0.0403, 0.7938], ["La", 0.1034, 0.0754, 0.5493], ["Si", 0.6367, 0.2526, 0.5159], ["O", 0.7103, 0.065, 0.9574], ["Si", 0.7858, 0.6197, 0.7447], ["O", 0.7772, 0.7573, 0.764], ["O", 0.3681, 0.5415, 0.6422], ["La", 0.4717, 0.1621, 0.7043], ["O", 0.2176, 0.931, 0.7283], ["O", 0.3343, 0.1259, 0.6495], ["O", 0.1989, 0.5364, 0.9609], ["O", 0.9261, 0.5277, 0.5783], ["O", 0.5035, 0.8827, 0.6864], ["O", 0.0869, 0.442, 0.649], ["O", 0.8751, 0.8774, 0.9818], ["O", 0.6311, 0.1461, 0.5507], ["La", 0.1247, 0.4528, 0.5751], ["La", 0.2801, 0.927, 0.6604], ["La", 0.7528, 0.2651, 0.9157], ["O", 0.3749, 0.377, 0.986], ["O", 0.3203, 0.0287, 0.5534], ["O", 0.1501, 0.0992, 0.8247], ["La", 0.3394, 0.8298, 0.5412], ["O", 0.7701, 0.4679, 0.9474], ["La", 0.4976, 0.0165, 0.9321], ["O", 0.9285, 0.5866, 0.7323], ["O", 0.3856, 0.1344, 0.7738], ["O", 0.1716, 0.3108, 0.9013], ["O", 0.9705, 0.0019, 0.8802], ["O", 0.2288, 0.7304, 0.4788], ["La", 0.8049, 0.2592, 0.7238], ["La", 0.5675, 0.4622, 0.6687], ["O", 0.2599, 0.7162, 0.7702], ["O", 0.4335, 0.5374, 0.7325], ["La", 0.7414, 0.9513, 0.5296], ["La", 0.038, 0.8014, 0.7355], ["O", 0.4423, 0.4849, 0.4725], ["La", 0.219, 0.2671, 0.7858], ["O", 0.5952, 0.977, 0.8743], ["O", 0.9647, 0.2653, 0.7777], ["O", 0.9281, 0.985, 0.7364], ["O", 0.2225, 0.7995, 0.8695], ["O", 0.3414, 0.3948, 0.5436], ["O", 0.6793, 0.1134, 0.6932], ["La", 0.2614, 0.5943, 0.8293], ["O", 0.1688, 0.2488, 0.5866], ["La", 0.3985, 0.2063, 0.5858], ["O", 0.5413, 0.6429, 0.8217], ["La", 0.7522, 0.5794, 0.5472], ["O", 0.6816, 0.5994, 0.6131], ["O", 0.7879, 0.7799, 0.4737], ["O", 0.0077, 0.5466, 0.4781], ["Si", 0.2921, 0.6578, 0.6254], ["O", 0.3833, 0.1312, 0.8839], ["O", 0.1306, 0.1282, 0.4491], ["La", 0.748, 0.1735, 0.6224], ["O", 0.6926, 0.6197, 0.7048], ["O", 0.3608, 0.3891, 0.8263], ["O", 0.7754, 0.7095, 0.8731], ["O", 0.8947, 0.3498, 0.8738], ["O", 0.1473, 0.4739, 0.781], ["La", 0.5427, 0.4502, 0.7896], ["O", 0.8916, 0.0566, 0.5669], ["La", 0.8869, 0.5534, 0.653], ["La", 0.949, 0.8831, 0.6127], ["O", 0.6876, 0.3802, 0.5308], ["O", 0.6246, 0.6214, 0.4476], ["O", 0.2733, 0.9655, 0.9522], ["O", 0.1106, 0.0113, 0.625], ["O", 0.5292, 0.2343, 0.9544], ["La", 0.1493, 0.1018, 0.8984], ["O", 0.7699, 0.3868, 0.6657], ["O", 0.4729, 0.7979, 0.9586], ["O", 0.5412, 0.2695, 0.6359], ["O", 0.7156, 0.1978, 0.4746], ["O", 0.5686, 0.8366, 0.5508], ["La", 0.5344, 0.1104, 0.8212], ["O", 0.3771, 0.8863, 0.4469], ["O", 0.0299, 0.8537, 0.806], ["O", 0.8563, 0.7825, 0.5541], ["O", 0.2779, 0.3053, 0.4707], ["O", 0.5917, 0.3211, 0.7337], ["O", 0.117, 0.127, 0.9842], ["La", 0.2753, 0.7268, 0.9326], ["La", 0.3819, 0.3496, 0.8993], ["La", 0.7523, 0.9236, 0.7082], ["O", 0.0629, 0.5744, 0.863], ["La", 0.5966, 0.7951, 0.622], ["O", 0.9044, 0.782, 0.6738], ["La", 0.9829, 0.7903, 0.8745], ["La", 0.6167, 0.5836, 0.8936], ["O", 0.7372, 0.9482, 0.6258], ["La", 0.665, 0.8286, 0.8253], ["La", 0.2591, 0.9277, 0.8021]]}, "definitions": "The barrier for holes is the channel's valence edge less the insulator's, and that for electrons is the insulator's conduction edge less the channel's. By our own rule, the glass's valence edge passes over one filled level for every 20 anions, which in oxides usually puts it 0.2 to 0.7 eV under the highest, and with nitrogen can put it further. Its conduction edge passes over up to as many empty levels that are spread over fewer than ten atoms.", "run_times": ["r²SCAN and HSE06 on the channel's crystal in our DFT code (8 atoms): 120 s on 16 vCPUs (Intel Xeon).", "melt, quench and vibrations of the glass with PET-MAD, 6 runs (97 atoms): 786 to 857 s each on 4 vCPUs (Intel Xeon).", "r²SCAN relaxation of the glass in our DFT code, 6 runs (97 atoms): 129 to 767 s each on 16 vCPUs (AMD EPYC, Intel Xeon).", "levels of the glass in our DFT code, once with HSE06 and twice with dielectric-dependent PBE0, 6 runs (97 atoms): 252 to 488 s each on 16 vCPUs (AMD EPYC, Intel Xeon).", "melt and quench of the insulator on the channel with PET-MAD, 10 runs (206 atoms): 601 to 1,225 s each on 16 vCPUs (AMD EPYC, Intel Xeon).", "r²SCAN relaxation of the stack in our DFT code, 10 runs (206 atoms): 216 to 392 s each on 16 vCPUs (AMD EPYC, Intel Xeon)."]}